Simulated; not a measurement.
{"material": "amorphous Hf₇₂Zr₁₇Ti₁₁ oxide", "family": "amorphous high-κ oxides", "design": {"base": "Hf", "second": "Zr", "second_percent": 17, "third": "Ti", "third_percent": 11, "fourth": null, "fourth_percent": 0, "nitrogen": 0}, "nominal_atomic_percent": {"Hf": 24.0, "O": 66.67, "Ti": 3.67, "Zr": 5.67}, "method": "One cell of this glass, which learned potentials quenched from the melt and DFT then relaxed. One cell's values scatter about the glass's. Springs kept the hot anions from pairing. So fast a quench leaves more disorder than a real glass has, and the composition may really crystallise or unmix. VASP then calculated the cells in r²SCAN+rVV10 at one k-point, without spin. A cell counts as relaxed if no force is over 0.15 eV/Å. A learned potential proposes how the ions follow a strain or a field, and directions in which it slides are pinned. That can leave one cell's modulus a fifth too high. The moduli are Voigt's averages, an upper bound. Neighbours are counted within 1.32 times the cation's usual distance to its three nearest anions, and their means are over the cations. The mean bond length averages each kind of bond's median. The formation energy is from the elements' crystals and molecules, whose runs had their own cutoff and k-meshes, with no correction. The electrons' responses are plain r²SCAN's. The spectrum is of independent electrons on a finer mesh, with the empty bands raised by HSE06's shift. Tauc's line is fitted where α is 30,000 to 200,000 per cm, and no gap is given where it ends well below the cells' lowest transitions. The index is at 633 nm, from ε∞ in a finite field, with that spectrum's dispersion.", "check_against_measurements": {"summary": "Against measurements on dense films and bulk glasses of oxides and oxynitrides, this method's mean error, and its root-mean-square error in a change, were: density 1% low and 5% (45 cases); Young's modulus 18% low and 21% (29 cases); index 1% high and 3% (34 cases); dielectric constant κ 3% low and 37% (76 cases); Tauc gap 13% low and 23% (31 cases, and 1 with no value). Over amorphous materials of all sorts, they were 1% high and 2% for 50 bond lengths, and 1% high and 13% for 53 coordination numbers. No formation energy or thermal conductivity was compared.", "properties": {"density": {"bar": "met", "least_change_taken_as_resolved": "12%"}, "Young's modulus": {"bar": "missed, with an error in a change of 21% (23% among films), against a bar of 11% and 64% for predicting no change", "least_change_taken_as_resolved": "26%"}, "refractive index": {"bar": "missed, with an error in a change of 4.1% among films, against a bar of 3.5% and 19% for predicting no change", "least_change_taken_as_resolved": "7%"}, "dielectric constant κ": {"bar": "missed, with an error in a change of 37% (45% among films), against a bar of 15% and 90% for predicting no change", "least_change_taken_as_resolved": "57%"}, "Tauc gap": {"bar": "missed, with an error in a change of 23%, against a bar of 9% and 39% for predicting no change", "least_change_taken_as_resolved": "26%"}, "mean bond length": {"bar": "missed, with an error in a change of 2.7% among films, against a bar of 2% and 22% for predicting no change", "least_change_taken_as_resolved": "4%"}, "mean coordination number": {"bar": "missed, with an error in a change of 13% (15% among films), against a bar of 10% and 69% for predicting no change", "least_change_taken_as_resolved": "17%"}}}, "atoms_in_the_cell": {"Hf": 24, "O": 66, "Ti": 3, "Zr": 6}, "density_g_per_cm3": 8.312, "youngs_modulus_gpa": 160.804, "mean_coordination": 6.394, "mean_bond_length_angstrom": 2.098, "formation_energy_ev_per_atom": -3.692, "bulk_modulus_gpa": 137.228, "shear_modulus_gpa": 61.625, "failures": [], "structure_from_the_learned_potential": {"cubic_cell_side_angstrom": 10.651, "positions_angstrom": {"Hf": [[5.568, 4.051, 1.27], [0.082, 8.703, 0.507], [8.217, 6.475, 5.434], [7.913, 6.815, 0.48], [0.096, 6.371, 3.079], [1.316, 1.136, 5.583], [8.374, 1.331, 4.72], [0.531, 1.357, 2.47], [8.402, 8.56, 8.144], [8.585, 3.469, 2.22], [5.33, 3.308, 8.902], [8.996, 4.181, 8.339], [2.849, 6.738, 9.016], [2.532, 6.588, 5.725], [0.969, 4.081, 0.523], [7.404, 0.524, 1.046], [1.733, 3.776, 8.16], [7.692, 1.074, 8.146], [10.4, 8.997, 5.184], [5.02, 9.217, 9.522], [4.801, 1.054, 3.787], [7.718, 8.966, 3.184], [10.518, 1.183, 9.799], [4.182, 1.14, 6.864]], "O": [[6.659, 0.198, 3.055], [5.534, 10.59, 5.524], [1.404, 2.616, 3.878], [8.65, 10.009, 4.72], [8.516, 0.595, 10.021], [5.81, 10.46, 0.213], [9.211, 7.651, 3.886], [5.634, 1.355, 8.278], [1.498, 7.546, 10.326], [4.015, 7.684, 10.497], [3.171, 0.727, 4.989], [2.094, 7.956, 7.554], [9.191, 1.544, 2.814], [1.434, 5.118, 4.533], [4.154, 7.725, 5.403], [7.433, 4.987, 1.446], [1.572, 2.348, 9.758], [7.457, 2.05, 6.347], [5.689, 4.754, 7.449], [4.946, 2.499, 5.422], [0.527, 9.949, 9.247], [7.068, 2.497, 1.235], [10.146, 2.468, 0.774], [8.734, 9.657, 1.585], [4.448, 5.551, 2.049], [1.671, 3.03, 6.271], [7.389, 3.048, 8.927], [6.62, 7.757, 9.828], [5.519, 5.052, 10.054], [3.999, 8.127, 2.774], [4.633, 3.006, 2.876], [6.619, 9.664, 8.131], [0.013, 4.62, 7.032], [10.273, 4.56, 2.066], [1.884, 5.45, 1.996], [4.583, 2.666, 0.072], [0.882, 0.116, 0.934], [3.19, 10.271, 9.843], [6.656, 8.046, 4.723], [2.234, 0.888, 7.493], [8.927, 10.309, 7.419], [9.725, 2.193, 8.277], [9.7, 6.995, 1.374], [6.787, 7.525, 2.105], [9.211, 8.155, 9.903], [10.032, 2.18, 5.386], [2.481, 4.927, 9.908], [4.071, 9.779, 7.593], [9.473, 7.746, 6.567], [2.104, 2.707, 1.568], [3.642, 2.925, 7.946], [9.578, 5.189, 4.458], [0.532, 10.645, 3.976], [2.614, 5.462, 7.38], [8.011, 5.741, 9.28], [7.049, 7.251, 7.119], [0.853, 9.949, 6.485], [4.724, 7.347, 8.153], [8.131, 4.758, 6.57], [1.054, 7.542, 4.73], [3.859, 5.404, 4.56], [3.691, 0.514, 2.213], [1.146, 8.05, 2.169], [6.631, 5.497, 4.526], [10.62, 4.505, 9.507], [7.52, 3.069, 3.94]], "Ti": [[0.178, 3.95, 5.375], [6.19, 6.219, 8.613], [1.975, 9.783, 8.089]], "Zr": [[3.2, 1.188, 0.459], [6.448, 3.826, 5.649], [5.537, 8.774, 6.42], [2.908, 7.236, 1.466], [5.191, 6.825, 3.675], [2.866, 4.085, 3.296]]}}, "structure_relaxed_by_dft": {"cubic_cell_side_angstrom": 10.641, "positions_angstrom": {"Hf": [[5.562, 4.055, 1.27], [0.083, 8.699, 0.508], [8.213, 6.481, 5.424], [7.907, 6.822, 0.485], [0.102, 6.351, 3.065], [1.294, 1.13, 5.573], [8.32, 1.314, 4.707], [0.514, 1.366, 2.461], [8.419, 8.555, 8.122], [8.575, 3.472, 2.221], [5.319, 3.295, 8.898], [8.98, 4.175, 8.327], [2.855, 6.728, 9.013], [2.532, 6.565, 5.724], [0.972, 4.083, 0.521], [7.433, 0.537, 1.06], [1.719, 3.769, 8.155], [7.67, 1.066, 8.138], [10.413, 8.985, 5.133], [5.027, 9.225, 9.517], [4.793, 1.057, 3.792], [7.712, 8.958, 3.189], [10.509, 1.183, 9.781], [4.155, 1.148, 6.862]], "O": [[6.673, 0.211, 3.07], [5.53, 10.585, 5.514], [1.377, 2.605, 3.881], [8.653, 9.991, 4.715], [8.517, 0.599, 10.009], [5.847, 10.444, 0.222], [9.206, 7.641, 3.867], [5.613, 1.344, 8.273], [1.509, 7.544, 10.315], [4.016, 7.699, 10.485], [3.157, 0.744, 4.986], [2.104, 7.932, 7.54], [9.151, 1.523, 2.795], [1.434, 5.086, 4.537], [4.155, 7.701, 5.407], [7.432, 4.989, 1.446], [1.574, 2.352, 9.764], [7.444, 2.054, 6.348], [5.684, 4.739, 7.45], [4.936, 2.499, 5.427], [0.521, 9.932, 9.234], [7.059, 2.504, 1.227], [10.134, 2.461, 0.773], [8.748, 9.624, 1.585], [4.442, 5.553, 2.049], [1.65, 3.014, 6.27], [7.383, 3.033, 8.932], [6.613, 7.749, 9.818], [5.512, 5.047, 10.044], [3.999, 8.132, 2.777], [4.633, 3.01, 2.889], [6.623, 9.654, 8.117], [0.006, 4.613, 7.024], [10.269, 4.542, 2.069], [1.878, 5.453, 1.996], [4.572, 2.67, 0.084], [0.879, 0.122, 0.925], [3.198, 10.273, 9.828], [6.656, 8.048, 4.724], [2.201, 0.89, 7.488], [8.931, 10.314, 7.409], [9.723, 2.197, 8.259], [9.708, 6.966, 1.36], [6.782, 7.51, 2.113], [9.198, 8.151, 9.896], [10.0, 2.158, 5.358], [2.482, 4.92, 9.907], [4.056, 9.776, 7.576], [9.47, 7.747, 6.542], [2.092, 2.712, 1.579], [3.626, 2.915, 7.945], [9.566, 5.183, 4.448], [0.528, 10.625, 3.956], [2.606, 5.444, 7.38], [8.006, 5.732, 9.28], [7.052, 7.246, 7.113], [0.862, 9.913, 6.463], [4.727, 7.348, 8.148], [8.121, 4.764, 6.563], [1.067, 7.509, 4.707], [3.858, 5.39, 4.561], [3.696, 0.532, 2.209], [1.143, 8.054, 2.168], [6.63, 5.503, 4.516], [10.605, 4.496, 9.495], [7.497, 3.068, 3.934]], "Ti": [[0.161, 3.93, 5.367], [6.193, 6.214, 8.604], [1.97, 9.763, 8.067]], "Zr": [[3.177, 1.198, 0.453], [6.436, 3.833, 5.638], [5.53, 8.762, 6.417], [2.908, 7.241, 1.466], [5.189, 6.822, 3.672], [2.858, 4.072, 3.3]]}}, "run_times": ["melt and quench on the learned potential PET-MAD-S 1.6 (with VASP's single points, to correct its pressure), 6 runs (99 to 102 atoms): 5,157 to 6,714 s each on 4 vCPUs (AMD EPYC).", "r²SCAN+rVV10 relaxation in VASP, 6 runs (99 to 102 atoms): 468 to 1,798 s each on 16 vCPUs (AMD EPYC).", "r²SCAN response to a field in VASP, 4 runs (99 to 102 atoms): 1,265 to 2,575 s each on 16 vCPUs (AMD EPYC, Intel Xeon).", "r²SCAN+rVV10 force constants in VASP, 4 runs (99 to 102 atoms): 853 to 1,504 s each on 16 vCPUs (AMD EPYC).", "r²SCAN+rVV10 elastic constants in VASP, 6 runs (99 to 102 atoms): 1,027 to 1,794 s each on 16 vCPUs (AMD EPYC, Intel Xeon).", "HSE06 levels in VASP, 4 runs (99 to 102 atoms): 214 to 394 s each on 16 vCPUs (AMD EPYC, Intel Xeon).", "r²SCAN optical spectrum in VASP, 4 runs (99 to 102 atoms): 653 to 1,142 s each on 16 vCPUs (AMD EPYC)."]}